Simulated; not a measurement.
{"formula": "SrCaGe2", "space_group": "Pmc2_1", "property": "optical response and colour of a metal", "method": {"name": "r²SCAN", "program": "dft", "known_error": "In our tests on 21 metals, its reflectance near 633 nm missed the measured one by 4 percentage points in the median, but by 19 to 28 in copper, TiN and AuAl₂, and in an earlier test by 38 in VN."}, "notes": ["The spectrum is that of independent particles, without local fields or spin–orbit coupling. The free electrons' damping isn't calculated, but taken as 0.1 eV. The transitions between bands are smeared by 0.1 eV, and their lifetimes, which would smooth peaks and dips, are left out.", "A reflectance is a flat surface's at normal incidence, and the colour is that of its mirror reflection in daylight. They and ε are means over polarisations. The film is free-standing and has that mean ε, and the sunlight is AM1.5G. The sphere is far smaller than the wavelength, and a value for a range is a mean over photon energy. The dip is the lowest clear local minimum from 390 to 750 nm, and its place is only rough.", "The lowest plasmon is taken as the first energy at which ε₁ rises through zero with an ε₂ under 2, or under 5 if that zero is sharp. The strongest peak of energy loss can lie far higher. Over 8 eV ε₁ often grazes zero, so the plasmon can be many eV wide, and another zero could have counted. Its energy hasn't been tested against measurement."], "structure": {"cell": {"a": 4.082, "b": 6.016, "c": 8.697}, "sites": [["Sr", "2a", 0, 0.133, 0], ["Ca", "2b", 0.5, 0.367, 0.3626], ["Ge", "2a", 0, 0.3797, 0.6406], ["Ge", "2b", 0.5, 0.1405, 0.7182]], "relaxed_in": "r²SCAN", "starting_structure": "a calculated one from the Alexandria database"}, "values": {"unscreened_plasma_energy_of_free_electrons_eV": 2.19, "least_unscreened_plasma_energy_over_polarisations_eV": 1.74, "polarisation_of_plasmon_and_onset": "along a", "lowest_plasmon_eV": 12.46, "interband_onset_eV": null, "reflectance_percent": {"450 nm": 41, "550 nm": 47, "633 nm": 41, "650 nm": 40}, "permittivity_at_633_nm": {"ε1": 18, "ε2": 10}, "dip_in_reflectance": {"wavelength_nm": 430, "reflectance_percent": 40}, "interband_ε2": {"0.5 eV": 5.8, "0.75 eV": 8.9, "1 eV": 8.7, "1.25 eV": 9.1, "1.5 eV": 6.4, "2 eV": 12, "3 eV": 10, "5 eV": 6.6}, "colour_CIELAB": {"L*": 73, "a*": -7, "b*": 4, "C*": 8}, "sunlight_absorbed_by_an_opaque_piece_percent": 61, "daylight_through_a_10_nm_film_percent": 23, "width_of_hyperbolic_range_eV": 0.0, "absorption_of_a_small_sphere_in_water_um2_per_um3": {"400 to 700 nm": 11, "700 to 1350 nm": 4.7}, "mean_interband_ε2_from_800_to_2500_nm": 8.2}, "ground_state": {"method": "r²SCAN", "program": "dft", "energy_above_hull_meV_per_atom": 29, "magnetic_order": "none"}, "notes_on_the_results": {"notes": ["The free electrons' plasma energy is 2.19 eV (2.5 along a, 1.7 along b and 2.3 along c). The plasmon is given for light polarised along a, where the crystal conducts best. That polarisation's ε₁ first rises through zero at 0.56 eV, but with an ε₂ of 7.6 that is too damped to count as a plasmon. The lowest zero that is sharp, or has little loss, is the plasmon at 12.46 eV.", "Up to 8 eV, the mean ε₂ of the transitions between bands has local peaks of 9.3 at 0.9 eV, 22 at 2.4 eV and 13 at 3.3 eV. For light polarised along a, the ε₂ of the transitions between bands is already over 1 at 0.3 eV, the lowest energy that is looked at, so no onset is given. A clear window, in which it stays under 1 just above the plasmon, is looked for only where the plasmon lies under 5 eV.", "At 633 nm, by axis, ε is 28 + 11i along a, 15 + 10i along b and 9.7 + 9.1i along c. Depending on the polarisation, it reflects 49% along a, 40% along b and 36% along c, a contrast of 13 points.", "Between 0.5 and 5 eV, a small sphere of it in water absorbs with its most prominent peak at 1.40 eV, where its cross-section for each volume is 5.8 μm² per μm³ and ε is 6.5 + 7.2i for the polarisation that absorbs most. By 5 eV that cross-section has risen further, to 79. The sphere's plasmon needs ε₁ near −3.5 and a small ε₂.", "From 2.49 eV to 4.40 eV, ε₁ is negative for one polarisation and positive for another, and that is the widest of several such stretches. But to count as hyperbolic it has to be larger in size than ε₂ in both, and no such range is 0.05 eV wide. Within that stretch it comes nearest at 3.58 eV, where ε is −5.2 + 12i along a, 1.7 + 13i along b and 4.4 + 10i along c."]}, "run_times": {"this_property": ["r²SCAN single point with independent-particle optics (8 atoms, 288 k-points, 144-point k-mesh for the optics, 128 bands, k·p interpolation between the k-points): 59 s on 4 vCPUs (AMD EPYC)."]}}